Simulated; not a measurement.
{"material": "amorphous Si₅₄Zr₁₈Ca₁₅B₁₃ oxide", "family": "silicate glasses and oxynitrides", "design": {"base": "Si", "second": "Zr", "second_percent": 18, "third": "B", "third_percent": 13, "fourth": "Ca", "fourth_percent": 15, "nitrogen": 0}, "nominal_atomic_percent": {"B": 4.67, "Ca": 5.39, "O": 64.09, "Si": 19.39, "Zr": 6.46}, "method": "One cell of this glass, which learned potentials quenched from the melt and DFT then relaxed. One cell's values scatter about the glass's. Springs kept the hot anions from pairing. So fast a quench leaves more disorder than a real glass has, and the composition may really crystallise or unmix. VASP then calculated the cells in r²SCAN+rVV10 at one k-point, without spin. A cell counts as relaxed if no force is over 0.15 eV/Å. A learned potential proposes how the ions follow a strain or a field, and directions in which it slides are pinned. That can leave one cell's modulus a fifth too high. The moduli are Voigt's averages, an upper bound. Neighbours are counted within 1.32 times the cation's usual distance to its three nearest anions, and their means are over the cations. The mean bond length averages each kind of bond's median. The formation energy is from the elements' crystals and molecules, whose runs had their own cutoff and k-meshes, with no correction. The electrons' responses are plain r²SCAN's. The spectrum is of independent electrons on a finer mesh, with the empty bands raised by HSE06's shift. Tauc's line is fitted where α is 30,000 to 200,000 per cm, and no gap is given where it ends well below the cells' lowest transitions. The index is at 633 nm, from ε∞ in a finite field, with that spectrum's dispersion.", "check_against_measurements": {"summary": "Against measurements on dense films and bulk glasses of oxides and oxynitrides, this method's mean error, and its root-mean-square error in a change, were: density 1% low and 5% (45 cases); Young's modulus 18% low and 21% (29 cases); index 1% high and 3% (34 cases); dielectric constant κ 3% low and 37% (76 cases); Tauc gap 13% low and 23% (31 cases, and 1 with no value). Over amorphous materials of all sorts, they were 1% high and 2% for 50 bond lengths, and 1% high and 13% for 53 coordination numbers. No formation energy or thermal conductivity was compared.", "properties": {"density": {"bar": "met", "least_change_taken_as_resolved": "12%"}, "Young's modulus": {"bar": "missed, with an error in a change of 21% (23% among films), against a bar of 11% and 64% for predicting no change", "least_change_taken_as_resolved": "26%"}, "refractive index": {"bar": "missed, with an error in a change of 4.1% among films, against a bar of 3.5% and 19% for predicting no change", "least_change_taken_as_resolved": "7%"}, "dielectric constant κ": {"bar": "missed, with an error in a change of 37% (45% among films), against a bar of 15% and 90% for predicting no change", "least_change_taken_as_resolved": "57%"}, "Tauc gap": {"bar": "missed, with an error in a change of 23%, against a bar of 9% and 39% for predicting no change", "least_change_taken_as_resolved": "26%"}, "mean bond length": {"bar": "missed, with an error in a change of 2.7% among films, against a bar of 2% and 22% for predicting no change", "least_change_taken_as_resolved": "4%"}, "mean coordination number": {"bar": "missed, with an error in a change of 13% (15% among films), against a bar of 10% and 69% for predicting no change", "least_change_taken_as_resolved": "17%"}}}, "atoms_in_the_cell": {"B": 4, "Ca": 6, "O": 64, "Si": 20, "Zr": 6}, "density_g_per_cm3": 2.767, "youngs_modulus_gpa": 62.259, "mean_coordination": 4.472, "mean_bond_length_angstrom": 1.861, "formation_energy_ev_per_atom": -3.105, "static_dielectric_constant": 6.127, "refractive_index": 1.602, "tauc_gap_ev": 5.925, "bulk_modulus_gpa": 42.009, "shear_modulus_gpa": 24.844, "electronic_dielectric_constant": 2.524, "hse06_gap_between_levels_at_gamma_ev": 5.588, "failures": [], "structure_from_the_learned_potential": {"cubic_cell_side_angstrom": 11.304, "positions_angstrom": {"B": [[5.798, 7.246, 10.989], [5.983, 5.749, 9.266], [8.171, 5.136, 8.498], [8.646, 10.111, 0.302]], "Ca": [[9.542, 7.609, 7.777], [6.251, 4.766, 1.727], [0.937, 10.361, 6.063], [2.037, 0.692, 8.944], [4.546, 10.383, 8.22], [8.164, 5.647, 4.763]], "O": [[10.5, 5.189, 5.36], [8.925, 7.743, 5.56], [1.805, 4.968, 9.592], [3.303, 3.231, 2.708], [7.01, 1.088, 4.389], [10.721, 3.28, 7.296], [5.787, 11.262, 0.414], [1.564, 2.536, 10.621], [0.977, 9.477, 1.343], [8.923, 5.294, 7.261], [0.107, 5.806, 7.771], [8.462, 9.359, 8.368], [2.387, 9.864, 7.887], [3.433, 4.201, 0.224], [10.46, 2.883, 0.399], [2.715, 5.766, 7.208], [5.223, 8.022, 0.592], [8.312, 1.688, 2.148], [3.956, 3.589, 6.484], [0.366, 0.478, 0.233], [8.083, 3.77, 8.902], [9.527, 5.422, 2.859], [8.319, 11.289, 10.934], [1.463, 4.929, 1.898], [4.051, 5.647, 2.312], [0.804, 9.769, 9.971], [7.735, 9.375, 0.951], [5.328, 6.877, 9.752], [8.263, 4.541, 0.615], [5.817, 4.554, 9.956], [6.442, 0.001, 9.133], [0.61, 0.94, 7.128], [6.515, 10.585, 6.206], [0.038, 8.892, 7.544], [6.754, 2.15, 10.552], [1.897, 4.508, 5.005], [6.866, 5.811, 8.248], [2.357, 9.79, 4.318], [3.784, 10.14, 1.614], [3.823, 1.041, 7.463], [4.197, 5.804, 4.981], [7.006, 6.665, 0.129], [8.628, 10.256, 4.658], [4.641, 8.036, 3.409], [1.749, 7.476, 8.997], [11.288, 7.04, 2.7], [10.863, 1.62, 9.359], [3.475, 3.028, 9.064], [10.948, 3.259, 3.25], [2.261, 7.05, 3.68], [9.241, 1.043, 7.376], [6.867, 6.531, 2.939], [5.742, 2.422, 2.392], [3.703, 1.328, 1.039], [10.959, 9.217, 4.407], [6.255, 9.967, 3.584], [9.96, 9.725, 0.259], [5.853, 2.668, 8.07], [7.628, 3.665, 3.545], [9.528, 6.883, 0.643], [4.094, 0.834, 3.654], [3.599, 10.949, 10.248], [8.975, 8.155, 2.983], [8.858, 5.954, 9.577]], "Si": [[1.235, 8.97, 8.597], [0.191, 10.173, 0.118], [4.179, 1.913, 2.471], [7.099, 10.806, 4.704], [1.617, 6.001, 8.37], [4.271, 2.547, 7.692], [8.475, 5.935, 11.144], [3.82, 6.652, 3.626], [6.645, 3.24, 9.362], [3.168, 4.886, 5.899], [2.964, 4.508, 1.761], [4.152, 11.192, 0.404], [2.592, 3.721, 10.222], [6.822, 0.523, 10.634], [0.062, 1.924, 10.866], [10.449, 4.797, 6.902], [10.659, 1.716, 7.731], [9.376, 8.808, 4.481], [9.759, 6.898, 2.236], [7.172, 2.149, 3.181]], "Zr": [[9.423, 3.381, 2.014], [1.128, 8.658, 3.119], [0.437, 4.975, 3.687], [7.872, 10.957, 7.733], [6.549, 8.264, 2.159], [4.115, 10.152, 3.506]]}}, "structure_relaxed_by_dft": {"cubic_cell_side_angstrom": 11.319, "positions_angstrom": {"B": [[5.793, 7.252, 11.011], [5.983, 5.761, 9.278], [8.184, 5.152, 8.513], [8.657, 10.115, 0.291]], "Ca": [[9.554, 7.62, 7.786], [6.261, 4.767, 1.74], [0.942, 10.4, 6.067], [2.04, 0.691, 8.975], [4.541, 10.382, 8.241], [8.182, 5.643, 4.777]], "O": [[10.501, 5.176, 5.363], [8.953, 7.739, 5.565], [1.812, 4.973, 9.595], [3.328, 3.245, 2.703], [7.036, 1.091, 4.388], [10.734, 3.279, 7.303], [5.792, 11.275, 0.419], [1.571, 2.544, 10.639], [0.966, 9.505, 1.352], [8.939, 5.305, 7.276], [0.114, 5.809, 7.769], [8.448, 9.364, 8.362], [2.385, 9.884, 7.894], [3.438, 4.214, 0.223], [10.484, 2.913, 0.399], [2.725, 5.78, 7.217], [5.227, 8.031, 0.61], [8.342, 1.691, 2.143], [3.959, 3.589, 6.496], [0.359, 0.489, 0.23], [8.084, 3.782, 8.916], [9.536, 5.432, 2.871], [8.322, 11.3, 10.945], [1.472, 4.945, 1.909], [4.064, 5.664, 2.32], [0.813, 9.797, 9.98], [7.752, 9.372, 0.947], [5.318, 6.881, 9.776], [8.269, 4.553, 0.615], [5.818, 4.559, 9.962], [6.441, 11.309, 9.147], [0.622, 0.936, 7.173], [6.517, 10.604, 6.208], [0.028, 8.921, 7.551], [6.759, 2.146, 10.56], [1.898, 4.518, 5.016], [6.88, 5.839, 8.268], [2.36, 9.8, 4.321], [3.794, 10.138, 1.619], [3.821, 1.035, 7.493], [4.204, 5.807, 4.992], [7.011, 6.669, 0.12], [8.639, 10.263, 4.68], [4.66, 8.041, 3.43], [1.734, 7.491, 9.003], [11.302, 7.05, 2.716], [10.864, 1.641, 9.381], [3.483, 3.028, 9.08], [10.967, 3.274, 3.245], [2.262, 7.054, 3.699], [9.26, 1.034, 7.386], [6.903, 6.539, 2.929], [5.76, 2.407, 2.376], [3.706, 1.326, 1.032], [10.983, 9.225, 4.42], [6.272, 9.984, 3.583], [9.974, 9.737, 0.227], [5.859, 2.667, 8.077], [7.632, 3.671, 3.527], [9.537, 6.892, 0.656], [4.101, 0.827, 3.643], [3.606, 10.955, 10.264], [8.992, 8.174, 2.993], [8.88, 5.964, 9.595]], "Si": [[1.23, 8.991, 8.606], [0.19, 10.194, 0.112], [4.19, 1.914, 2.463], [7.11, 10.822, 4.706], [1.62, 6.012, 8.377], [4.273, 2.545, 7.707], [8.483, 5.952, 11.161], [3.827, 6.662, 3.639], [6.648, 3.242, 9.374], [3.173, 4.89, 5.912], [2.976, 4.526, 1.762], [4.156, 11.196, 0.41], [2.6, 3.729, 10.233], [6.824, 0.52, 10.648], [0.064, 1.94, 10.882], [10.462, 4.797, 6.912], [10.675, 1.717, 7.753], [9.398, 8.82, 4.493], [9.769, 6.91, 2.249], [7.188, 2.146, 3.172]], "Zr": [[9.434, 3.397, 2.008], [1.137, 8.665, 3.12], [0.442, 4.989, 3.701], [7.87, 10.979, 7.74], [6.563, 8.279, 2.169], [4.121, 10.166, 3.515]]}}, "run_times": ["melt and quench on the learned potential PET-MAD-S 1.6 (with VASP's single points, to correct its pressure), 6 runs (97 to 100 atoms): 3,854 to 6,177 s each on 4 vCPUs (AMD EPYC, Intel Xeon).", "r²SCAN+rVV10 relaxation in VASP, 6 runs (97 to 100 atoms): 283 to 912 s each on 16 vCPUs (AMD EPYC, Intel Xeon).", "r²SCAN response to a field in VASP, 4 runs (98 to 100 atoms): 1,355 to 2,144 s each on 16 vCPUs (AMD EPYC, Intel Xeon).", "r²SCAN response to a field in VASP (again, by damped steps, as the Born charges had missed their sum rule), 4 runs (98 to 100 atoms): 2,669 to 5,088 s each on 16 vCPUs (AMD EPYC).", "r²SCAN+rVV10 force constants in VASP, 4 runs (98 to 100 atoms): 633 to 959 s each on 16 vCPUs (AMD EPYC).", "r²SCAN+rVV10 elastic constants in VASP, 6 runs (97 to 100 atoms): 715 to 1,220 s each on 16 vCPUs (AMD EPYC, Intel Xeon).", "HSE06 levels in VASP, 4 runs (98 to 100 atoms): 159 to 214 s each on 16 vCPUs (AMD EPYC).", "r²SCAN optical spectrum in VASP, 4 runs (98 to 100 atoms): 863 to 1,224 s each on 16 vCPUs (AMD EPYC)."]}